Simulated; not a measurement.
{"molecule": "SnH2(SiH3)", "what": "The cross section and rate for the ionisation of dihydrido(silyl)tin by electrons, with its polarisability, in the gas", "formula": "H5SiSn", "ligands": {"SiH3": "silyl"}, "about": "Each species is calculated as one molecule in vacuum, in its lowest form found. Molecules are chosen to fill series, and some have never been made.", "series": ["The ions of MH2(SiH3), in the gas", "The ions of SnH2X, in the gas", "The ions of SnHₙ(SiH3), in the gas", "The ions of SnH₃₋ₙ(SiH3)ₙ, in the gas"], "method": {"structure": "The lowest form found of the neutral, a doublet, from starts that the learned potential OrbMol-v2 proposed. It was relaxed in ωB97X-D3(BJ), in PySCF.", "cross_section": "The binary-encounter-Bethe (BEB) model of Kim and Rudd (Phys. Rev. A 50, 3954), a formula with no fitted constant, on the binding and kinetic energies of Hartree–Fock orbitals from PySCF 2.15.1. Those are in def2-TZVP. The level with the largest share (94%) of the orbital that ωB97X-D3(BJ)'s ion lacks is moved to ωB97M-V's vertical ionisation energy, as is any that lies above that, and the others keep Hartree–Fock's energies, which are often too deep. The rates depend strongly on those levels, so they're rougher than the peak. It's the total over all the ions that a collision gives, but leaves out excitation followed by autoionisation. Orbitals of like energies are listed together. Atoms beyond Ne have that basis uncontracted, and SBKJC core potentials, after Huo and Kim (Chem. Phys. Lett. 319, 576). Ionisation from those cores is left out.", "on_G₀W₀'s_levels": "The same sum, on ωB97X-D3(BJ)'s orbitals in that basis, with their binding energies from PySCF's G₀W₀ (density-fitted, by analytic continuation), and with no level moved. Each estimates a band of the photoelectron spectrum, without spin–orbit coupling, though beyond about 20 eV a real band often breaks up into satellites. Levels that DFT puts deeper than 40 eV only keep DFT's energies, and are marked so. A level's make-up is Löwdin's, in the free atoms' orbitals. Each spin has levels of its own, which only roughly stand for the ion's multiplets.", "dipole_and_polarisability": "ωB97M-V without its VV10 term, in PySCF, with all electrons in x2c-TZVPPall and diffuse functions. The polarisability is the electronic part alone, from the dipole in small static fields."}, "checks_against_measurements": ["On 13 measured peak cross sections of main-group molecules (etchants, CO2 and halides of Si, Ga, Ge and Sn), BEB on Hartree–Fock's levels is off by a mean of 1.54 Å² (20.6%), and it misses the limits that were set beforehand (20% in values, 50% in their differences, and 85% of those with the right sign). Its mean signed error is -9.8%, and its largest is 3.71 Å². Its differences between related molecules are 38% off, and 10 of the 11 that are clearly not zero have the right sign. On those 13, BEB on G₀W₀'s levels is off by 22.7%, and misses the limits too. On 7 more (alcohols, oxides of nitrogen and C2H2), which are too few to judge, the two are off by 12.5% and 20.6%, or 16.1% and 19.5% with a rough value for SiMe4.", "The rates, and the cross sections away from the peak, aren't checked.", "On 240 measured photoelectron bands up to 20 eV, of 50 small closed-shell molecules with no metal (matched in order), G₀W₀ is off by a mean of 0.24 eV (1.6%) and at most 1.0 eV, which passes the limit of 3% that was set beforehand. On 58 measured first bands of closed shells, many with heavy atoms, G₀W₀ is off by a mean of 0.15 eV (1.3%) and at most 0.5 eV, which passes the limit of 3% that was set beforehand. Radicals' aren't checked.", "On 16 measured polarisabilities (of hydrides, halides, three metallocenes and OsO4), ωB97M-V is off by a mean of 0.31 Å³ (3.6%), which passes the limit of 6% that was set beforehand, as do its trends. It had no case like this one, so this counts as unchecked."], "vertical_ionisation_energy_eV": {"ωB97M-V": 7.87, "PBE0-D3(BJ)": 7.92, "r²SCAN-D4": 8.02, "B2GP-PLYP-D3(BJ)": 7.88, "CCSD(T)": 7.92}, "Hartree–Fock_orbitals_[binding_eV,kinetic_eV,electrons]": [[8.3, 9.6, 1, "moved to the ionisation energy"], [10.5, 12.1, 1], [10.8, 12.1, 1], [12.0, 12.5, 2], [13.4, 14.1, 4], [16.6, 9.1, 1], [17.5, 8.9, 1], [20.0, 7.7, 2]], "BEB_cross_section_Å²": {"8 eV": 0.0264, "10 eV": 0.459, "12 eV": 1.08, "15 eV": 2.67, "20 eV": 5.19, "30 eV": 8.24, "50 eV": 9.75, "70 eV": 9.54, "100 eV": 8.65, "200 eV": 6.21, "500 eV": 3.37, "1000 eV": 1.98}, "its_peak": {"eV": 54, "Å²": 9.77}, "BEB_rate_coefficient_for_Maxwellian_electrons_m³_per_s": {"kT = 2 eV": {"value": 6.2e-16, "with_the_methods'_highest_and_lowest_ionisation_energies": [5.8e-16, 6.2e-16]}, "kT = 3 eV": {"value": 3.8e-15, "with_the_methods'_highest_and_lowest_ionisation_energies": [3.7e-15, 3.8e-15]}, "kT = 5 eV": {"value": 2e-14, "with_the_methods'_highest_and_lowest_ionisation_energies": [2e-14, 2e-14]}, "kT = 10 eV": {"value": 8.7e-14, "with_the_methods'_highest_and_lowest_ionisation_energies": [8.6e-14, 8.7e-14]}}, "on_G₀W₀'s_levels": {"G₀W₀_levels_[binding_eV,kinetic_eV,electrons,make-up]": [[8.1, 9.9, 1, "74% Sn 5p"], [10.3, 12.2, 1, "36% Si 3p, 31% Sn 5p"], [10.6, 12.3, 1, "33% Si 3p, 31% Sn 5p"], [11.6, 12.9, 2, "64% H 1s, 32% Sn 5p"], [12.8, 14.0, 4, "56% H 1s, 38% Si 3p"], [15.6, 9.1, 1, "42% Sn 5s, 41% H 1s"], [16.2, 9.1, 1, "40% Sn 5s, 39% H 1s"], [18.3, 7.5, 2, "45% Si 3s, 34% H 1s"]], "BEB_cross_section_Å²": {"10 eV": 0.392, "12 eV": 1.1, "15 eV": 2.9, "20 eV": 5.69, "30 eV": 8.89, "50 eV": 10.4, "70 eV": 10.1, "100 eV": 9.14, "200 eV": 6.52, "500 eV": 3.52, "1000 eV": 2.06}, "its_peak": {"eV": 52, "Å²": 10.4}, "BEB_rate_coefficient_for_Maxwellian_electrons_m³_per_s": {"kT = 2 eV": 6.2e-16, "kT = 3 eV": 4e-15, "kT = 5 eV": 2.2e-14, "kT = 10 eV": 9.3e-14}, "agreement": "Its first level, at 8.06 eV, is 2% above ωB97M-V's vertical ionisation energy without its spin–orbit shift. Its peak is 6% above that on Hartree–Fock's levels, and its rate at kT = 3 eV is 4% above theirs."}, "in_ωB97M-V": {"dipole_moment_D": 0.35, "mean_polarisability_Å³": 11.8}, "atoms_in_ωB97X-D3(BJ)_Å": "Sn 0.000 0.000 0.000; H -0.743 1.515 -0.284; H 0.265 -0.138 1.685; Si 2.133 -0.295 -1.339; H 1.815 -0.195 -2.784; H 2.699 -1.637 -1.061; H 3.151 0.733 -1.000", "run_times": ["ωB97X-D3(BJ) relaxations of a neutral species, with its vibrations, and its single points in four functionals and with spin–orbit coupling, and its ions at that structure, its Hartree–Fock orbitals and its dipole in small fields, in PySCF (7 atoms): 266 s on 4 vCPUs (AMD EPYC).", "ωB97X-D3(BJ) single points of a neutral and its cation, with the neutral's Hartree–Fock orbitals and G0W0 levels, in PySCF (7 atoms): 41 s on 4 vCPUs (Intel Xeon)."]}